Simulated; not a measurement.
{"formula": "CdTe", "space_group": "P6_422", "property": "point defect", "of": {"defect": "Li on Cd's site"}, "method": {"name": "r²SCAN+rVV10 supercell at one k-point, searched from several starting structures in PBEsol, corrected for its size, and set against HSE06's band edges", "program": "VASP 6.6.1, with our DFT code for the band edges and the permittivity, and pydefect 0.10.1 for the correction", "known_error": "Twenty-four acceptors' levels were 0.26 eV from measured ones on average, and mostly too deep; formation energies were 0.5 eV off for Schottky and Frenkel pairs, nearly all in halides, and a like calculation of neutral oxygen vacancies was 0.8 eV off."}, "notes": ["Charges from +1 to −1 were calculated, in a supercell of 54 atoms whose images lie 13.0 Å apart. There, at one mean-value k-point, away from Γ, VASP relaxed eight defect structures with PBEsol, and then, with r²SCAN+rVV10, the best at each charge that the defect held. A relaxation stops, often at its first step in the second functional, once it is predicted to gain under 4 meV more in the first or 8 meV in the second, and that gain is counted. One that runs out of steps may have up to 50 meV left. The size correction (after Kumagai and Oba) uses a static permittivity of 17.2 to 17.9 by axis.", "Only the nearest neighbours are listed, so longer bonds may be left out.", "The remaining notes are on the crystal's structure and ground state.", "A real form can lie above another if it is made at high pressure or temperature. DFT can also misrank two forms, as r²SCAN puts rutile above anatase, and hcp Co above bcc.", "Without spin–orbit coupling, a narrow gap in r²SCAN+rVV10 of a compound of Sb, Te, Hg or Tl can be too wide as well as too narrow."], "values": {"host_band_gap_eV": 0.92, "stable_charges": [0, -1], "transition_levels": [{"charges": "0/-1", "above_valence_band_eV": 0.01, "below_conduction_band_eV": 0.91, "kind": "shallow acceptor"}], "formation_energy_with_fermi_level_at_valence_band_top_eV": {"0": 0.71, "-1": 0.72}, "formation_energy_with_fermi_level_in_mid_gap_eV": 0.26, "growth_for_these_energies": {"favours_the_defect": "most", "chemical_potentials_from_elements_at_0_K_eV": {"Li": -1.75, "Cd": -0.86}, "in_equilibrium_with": ["solid CdTe₂ (structure by analogy)", "solid Li₂Te from the Materials Project"]}}, "measured": ["Measured on CdTe (F-43m): defect level above the valence band 0.058 eV (for Li, acceptor).", "Measured on CdTe (F-43m): defect level above the valence band 0.05 eV (for Li, acceptor, substitutional on Cd site).", "Measured on CdTe (F-43m): defect level above the valence band 58 meV (for Li, acceptor, Cd site, photoluminescence).", "Measured on CdTe (F-43m): defect level above the valence band 58 meV, or 0.058 eV (for Li, acceptor, Cd site, photoluminescence)."], "structure": {"cell": {"a": 4.526, "c": 10.426}, "sites": [["Cd", "3c", 0.5, 0, 0], ["Te", "3d", 0.5, 0, 0.5]], "relaxed_in": "r²SCAN+rVV10", "starting_structure": "a calculated one from the Materials Project"}, "ground_state": {"method": "r²SCAN+rVV10", "program": "our DFT code", "energy_above_hull_meV_per_atom": 72, "magnetic_order": "none"}, "notes_on_the_results": {"notes": ["Aligned by the mean electrostatic potential, HSE06's valence-band top lies 0.20 eV below r²SCAN+rVV10's, and its conduction-band bottom 0.10 eV above r²SCAN+rVV10's, whose gap is 0.62 eV with the supercell's settings. These values leave out spin–orbit coupling, which narrows the ground state's gap by 0.09 eV. Unless it is said below, a deep level stays put while those edges move, so its depth changes by that edge's shift.", "The level (0/−1) is shallow: no deeper state of its hole was found by a search that began in PBEsol, and a hydrogen-like model with a calculated band mass of 0.32 free-electron masses binds it by roughly 0.014 eV.", "At a charge of −1, it has 4 Te at 2.77 to 2.79 Å, where Cd had 4 Te at 2.85 Å.", "With the Fermi level less than 0.20 eV below the conduction-band bottom its energy is below zero, so it would form until it had pushed the Fermi level back.", "The remaining notes are on the crystal's structure and ground state.", "The crystal's relaxation began in space group P3_121 with 6 atoms in the primitive cell, and ended within 0.03 Å of the higher symmetry of space group P6_422.", "The crystal lies 72 meV per atom above another structure of this formula, a measured one (COD 9008840) in space group F-43m."]}, "run_times": {"this_property": ["Our DFT code, r²SCAN single point, 2 runs (6 atoms): 9 s (75 k-points) and 12 s (243 k-points) on 4 vCPUs (AMD EPYC).", "Our DFT code, r²SCAN single point with band energies, 2 runs (6 atoms, 144 k-points): 11 s (bands at 6 k-points) and 19 s (bands at 70 k-points) on 4 vCPUs (AMD EPYC).", "Our DFT code, HSE06 single point with band energies (6 atoms, 72 k-points, bands at 1 k-point): 45 s on 16 vCPUs (AMD EPYC).", "Our DFT code, r²SCAN single point with band energies (6 atoms, 144 k-points, bands at 4 k-points): 11 s on 4 vCPUs (AMD EPYC).", "Our DFT code, r²SCAN DFPT Γ-point phonons, permittivity and Born charges with their ground state (6 atoms, 144 k-points, further k-points of its own for the field's response): 56 s on 16 vCPUs (AMD EPYC).", "pydefect, finite-size charge corrections, 7 runs: 2 to 3 s each on 4 vCPUs (AMD EPYC), summing to 20 s.", "Its runs, timed or not, include those on the perfect crystal, and any on an element, but not those behind its hull of competing phases."]}}